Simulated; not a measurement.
{"formula": "Zn2Sn2As3N", "space_group": "C2", "property": "point defect", "of": {"defect": "Li on Zn's site"}, "method": {"name": "HSE06 supercell at one k-point, with the atoms held where r²SCAN left them after a search in PBEsol, and corrected for its size", "program": "VASP 6.6.1, with our DFT code for the band gap and the permittivities, and pydefect 0.10.1 for the correction", "known_error": "Only two deep acceptors' levels were checked, which were 0.06 and 0.13 eV deeper than measured; those tests had no host whose gap r²SCAN closes."}, "notes": ["Charges from +1 to −1 were calculated, in a supercell of 48 atoms whose images lie 10.5 Å apart. There, at one mean-value k-point, away from Γ, VASP relaxed eleven defect structures with PBEsol, and then, with r²SCAN, the best at each charge that the defect held. A relaxation stops, often at its first step in the second functional, once it is predicted to gain under 4 meV more in the first or 8 meV in the second, and that gain is counted. One that runs out of steps may have up to 50 meV left. The size correction (after Kumagai and Oba) uses a static permittivity of 16 to 21 by axis, from our DFT code's perturbation theory with r²SCAN. That functional gives this crystal next to no gap, so the permittivity is a rough one, from a coarse k-mesh that avoids the points of high symmetry.", "A shallow level's depth isn't the hybrid's own, since the model takes its mass and permittivity from the study in r²SCAN.", "The values leave out spin–orbit coupling."], "caution": "Some of these results are doubtful; see the notes after them.", "values": {"host_band_gap_eV": 0.28, "stable_charges": [0, -1], "transition_levels": [{"charges": "0/-1", "above_valence_band_eV": 0.01, "below_conduction_band_eV": 0.27, "kind": "shallow acceptor"}]}, "structure": {"cell": {"a": 12.356, "b": 5.621, "c": 5.576, "beta": 116.45}, "sites": [["Zn", "4c", 0.1066, 0, 0.8103], ["Sn", "4c", 0.1169, 0.4271, 0.3949], ["As", "2a", 0, 0.7284, 0], ["As", "4c", 0.2488, 0.7098, 0.7829], ["N", "2b", 0, 0.2142, 0.5]], "relaxed_in": "r²SCAN", "starting_structure": "a calculated one from the Open Quantum Materials Database"}, "ground_state": {"method": "r²SCAN", "program": "our DFT code", "energy_above_hull_meV_per_atom": 92, "magnetic_order": "none"}, "notes_on_the_results": {"notes": ["VASP then ran HSE06 on two of the defect's structures and on the perfect cell, with the atoms held. Those are the states that were stable in r²SCAN or might become so, and the hybrid hasn't tested any other charge. The valence-band top is the perfect cell's highest level, moved by r²SCAN's step from its k-point to the true top, and the gap of 0.3 eV is HSE06's by our DFT code.", "As the Fermi level rises through the gap, the defect's charge goes from 0 to −1. (0/−1) is shallow: no deeper state of its hole was found, and a hydrogen-like model with a calculated band mass of 0.35 free-electron masses binds it by roughly 0.015 eV. No positive state was found to be stable in the gap.", "Counting from the valence-band top, the study from r²SCAN's energies, in the same gap, has (0/−1) shallow, about 0.015 eV from the valence-band top by a hydrogen-like model.", "At a charge of −1, it has 1 N at 1.99 Å and 3 As at 2.50 to 2.61 Å, where Zn had 1 N at 2.04 Å and 3 As at 2.45 to 2.53 Å.", "In HSE06 some of the charge is in a band at a charge of 0, so that state is left out.", "These further numbers aren't settled. A state at a charge of 0 isn't counted, since some of the charge is in a band. If it is counted, then by HSE06's own states, at 0 and −1, (0/−1) lies 0.10 eV below the conduction-band bottom. The energy of so spread a hole depends on the cell. At its one k-point, the perfect crystal's highest filled level lies 0.10 eV below the valence-band top, and the hole gains up to 0.13 eV by exchange with itself.", "With so narrow a gap in r²SCAN the bands are far from parabolic, so the band mass is rough, and so is a shallow level's depth. Only the nearest neighbours are listed, so longer bonds may be left out.", "In r²SCAN the crystal's bands meet or nearly do, so its step to the valence-band top is rough.", "The remaining notes are on the crystal's structure and ground state.", "The ground state's bands, in r²SCAN, touch or overlap only slightly, and that functional can close a real gap."]}, "run_times": {"this_property": ["Our DFT code, r²SCAN single point (8 atoms, 48 k-points): 9 s on 4 vCPUs (Intel Xeon Platinum 8488C).", "Our DFT code, HSE06 single point with band energies, 3 runs (8 atoms, 5×5×5 k-mesh): from 2.7 min (bands at 2 k-points) to 3.3 min (bands at 5 k-points) on 16 vCPUs (AMD EPYC), summing to 9.0 min.", "Our DFT code, r²SCAN single point with band energies (8 atoms, 135 k-points, bands at 4 k-points): 19 s on 4 vCPUs (Intel Xeon Platinum 8488C).", "Our DFT code, r²SCAN DFPT permittivity and Born charges with their ground state (8 atoms, 48 k-points): 7.2 min on 4 vCPUs (AMD EPYC).", "Our DFT code, r²SCAN DFPT Γ-point phonons with their ground state (8 atoms, 48 k-points): 38 min on 4 vCPUs (Intel Xeon 6975P-C).", "pydefect, finite-size charge corrections, 12 runs: 1 to 3 s each on 4 vCPUs (AMD EPYC), summing to 24 s.", "Its runs, timed or not, include those on the perfect crystal, and the semilocal search for the defect's structures."]}}